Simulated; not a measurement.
{"formula": "Mn3FeN3", "space_group": "P6_3/mmc", "property": "relaxed structure and formation energy", "method": {"name": "r²SCAN", "program": "dft", "known_error": "On magnetic metals in our tests, it missed measured formation enthalpies by 0.08 eV per atom and volumes by 2% on average. Its competing phases and elements may have used any of our builds. Put on one zero, their energies agreed within 0.13 meV per atom in nine of ten, but about one magnetic run in fifty ended in another state."}, "notes": ["A learned potential took the relaxation's first steps, and DFT finished it. No distortion of lower symmetry was looked for, except any that an order of spins or orbitals brings, so the crystal may be unstable against one.", "The hull is built from a list of measured and predicted phases of these elements, in the same method. Most of those were relaxed by a learned potential and then loosely by DFT, which in a few left the potential's cell as it was.", "In our tests the cohesive energies of 22 transition metals missed by 0.4 eV per atom on average, and a compound carries its elements' errors in proportion.", "The states at the Fermi level are averaged over about 0.1 eV.", "Our list of phases has no other structure of this formula, so none was compared.", "The relaxed crystal is itself among the listed phases, one from the Materials Project.", "r²SCAN can give a metal moments that are too large, or that the real one lacks, and can choose the wrong order.", "r²SCAN's large moments on Mn made several metals' volumes over 5% too large in our tests.", "r²SCAN puts the magnetic metals Cr, Fe and Co too low in energy beside many of their compounds, so this crystal's energy above the hull may be too high."], "caution": "Some of these results are doubtful; see the notes after them.", "values": {"formation_energy_eV_per_atom": -0.414, "energy_above_hull_meV_per_atom": 90, "cohesive_energy_eV_per_atom": 4.52, "band_gap_eV": 0.0, "states_at_fermi_level_per_eV_per_atom": 0.33, "unenhanced_sommerfeld_coefficient_mJ_per_K2_per_mol_of_atoms": 0.78, "density_g_per_cm3": 5.36, "volume_Å3_per_atom": 11.62, "magnetic_order": "antiferromagnetic", "kind_of_order_is_decided_in_this_method": true, "net_moment_μB_per_formula_unit": 0.0, "dimensions_of_bonding": 3, "is_polar": false, "nearest_neighbours_Å": {"Fe–N": 1.89, "Mn–N": 1.97}, "neighbours": {"Mn": "4 N (2 at 1.97 and 2 at 2.05 Å), 4 Mn at 2.80 Å and 2 Fe at 2.80 Å", "Fe": "3 N at 1.89 Å and 6 Mn at 2.80 Å [FeN₃ trigonal plane]", "N": "1 Fe at 1.89 Å and 4 Mn (2 at 1.97 and 2 at 2.05 Å)"}, "shortest_distances_of_other_pairs_Å": {"Fe–Fe": 3.93}, "lowest_mixture_of_other_formulas": [{"formula": "MnN", "space_group": "Fm-3m", "share_of_atoms": 0.857, "formation_energy_eV_per_atom": -0.587, "structure_is_from": "the Materials Project"}, {"formula": "Fe", "share_of_atoms": 0.143}], "energy_above_that_mixture_meV_per_atom": 90}, "structure": {"cell": {"a": 6.91, "c": 3.933}, "sites": [["Mn", "6h", 0.8335, 0.667, 0.25], ["Fe", "2c", "1/3", "2/3", 0.25], ["N", "6h", 0.1751, 0.3502, 0.25]], "relaxed_in": "r²SCAN", "before_relaxation": {"source": "a calculated one from the Materials Project", "space_group": "P6_3/mmc", "cell": {"a": 6.619, "c": 3.947}, "sites": [["Mn", "6h", 0.8279, 0.6558, 0.25], ["Fe", "2c", "1/3", "2/3", 0.25], ["N", "6h", 0.1738, 0.3476, 0.25]]}}, "notes_on_the_results": {"notes": ["Through its 4 N, Mn shares edges with 4 Mn, and corners with 4 Mn (Mn–N–Mn 115 to 174°) and 4 Fe. Through its 3 N, Fe shares corners with 12 Mn.", "The formation energy is relative to antiferromagnetic δ-Mn (lower in r²SCAN than its usual form), ferromagnetic bcc Fe and N₂ molecules.", "In its magnetic order, a distortion shifts atoms by up to 0.08 Å, which is averaged out in the structure that is given."]}, "run_times": {"relaxation_and_ground_state": ["The learned potential PET-OMat, first guess at the structure, which DFT may not use (14 atoms): 13 s on 4 vCPUs (Intel Xeon).", "r²SCAN single point, 39 runs (14 atoms): from 10 s (243 k-points, light settings) to 36 s (243 k-points, spin-polarised, light settings) on 4 vCPUs, summing to 14 min.", "r²SCAN single point, 27 runs (spin-polarised): from 8 s (28 atoms, 135 k-points, light settings) to 35 s (14 atoms, 243 k-points, light settings) on 16 vCPUs, summing to 6.9 min.", "r²SCAN relaxation, 11 runs (spin-polarised): from 19 s (14 atoms, 588 k-points, 4 steps) to 2.3 min (28 atoms, 144 k-points, 12 steps) on 16 vCPUs, summing to 9.0 min.", "r²SCAN single point with band energies (28 atoms, 7×7×7 k-mesh, bands at 125 k-points, spin-polarised): 50 s on 16 vCPUs (AMD EPYC).", "Together these used 5.4 vCPU-hours."]}}